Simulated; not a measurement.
{"formula": "BP", "space_group": "F-43m", "property": "the gap in a hybrid that is tuned to an exact condition in this crystal", "method": {"name": "an optimally tuned hybrid, starting from the crystal as relaxed in r²SCAN", "program": "Our DFT code; Quantum ESPRESSO 7.5 and the patched development version 8.0dev_s227 for the tuning; Wannier90 4.0.3", "run_in": "an optimally tuned hybrid", "in_general": "It is a PBE-based variant of Wing et al.'s hybrid (arXiv:2012.03278). Exact exchange has a share 1/ε∞ at long range. At short range it is tuned until removing an electron from a valence Wannier function costs its level's depth. Elements beyond Ni bring spin–orbit coupling. On 16 simple solids' measured cells, ours missed measured gaps by 0.13 eV on average, 0.4 at worst, allowing for omitted zero-point motion. Quantum ESPRESSO gives the energies, Wannier90 the function, pydefect the images' term and our DFT code the bands. Our own scripts find the share and the function's level and spread, and take spin–orbit coupling and off-mesh edges from a simpler hybrid.", "caveats": ["With r²SCAN's permittivity in place of a hybrid's, this version's gaps lay 0.1 eV under the published method's on average in 16 solids, and 0.3 eV under at most."]}, "notes": ["The crystal as relaxed in r²SCAN was calculated, with no atom moved, in a hybrid based on PBE whose share of exact exchange changes smoothly with the distance between electrons, from one value to another, and is half-way at 1.3 Å. That distance, set by a range parameter of 0.2 per bohr, is held fixed. Quantum ESPRESSO and Wannier90 tuned the share, and our DFT code gave the bands."], "values": {"band_gap_by_the_optimally_tuned_hybrid_in_eV": 2.06, "excess_of_the_least_direct_gap_over_the_band_gap_by_the_optimally_tuned_hybrid_in_eV": 2.34, "tuned_share_of_exact_exchange_at_short_range_in_%": 22.1, "spread_of_the_Wannier_function_that_it's_tuned_on_in_Å²": 2.86}, "structure": {"cell": {"a": 4.537}, "sites": [["B", "4a", 0, 0, 0], ["P", "4c", 0.25, 0.25, 0.25]], "relaxed_in": "r²SCAN", "starting_structure": "a measured one from the Crystallography Open Database"}, "notes_on_the_results": {"notes": ["At long range the share is 11.4%, the inverse of the electronic permittivity, which by perturbation theory in r²SCAN is 8.74.", "The share at short range was tuned on a Wannier function of the topmost isolated valence bands (3 per formula unit), the one whose mean level was highest in a first trial. Its centre is 0.59 Å from P and 1.38 Å from B, and its spread is 2.86 Å².", "In exact theory, taking an electron out of the highest filled level costs just that level's depth. A solid's bands are too spread out to show whether a hybrid obeys this, so it is asked of the function. In a cell of 40 atoms, with 0.31 eV added for the hole's periodic images, taking the electron out cost 0.02 eV more than the depth at a share of 21%, and 0.06 eV less than the depth at a share of 25%. A straight line through those gives the tuned share, 22.1%. An error of a tenth in the images' term would move that by 1.6 points.", "Band gap in the tuned hybrid, without spin–orbit coupling: 2.06 eV, indirect, from Γ to a point near k = (0.83, 0, 0). The least direct gap is 4.40 eV, at Γ. Here k is in the reciprocal axes of the conventional cell."]}, "run_times": {"this_calculation": ["Our DFT code, r²SCAN DFPT permittivity and Born charges with their ground state (2 atoms, 7×7×7 k-mesh, 8×8×8 k-mesh for the field's response in a reduced basis): 7 s on 4 vCPUs (Intel Xeon).", "pydefect, image-charge correction: 2 s on 4 vCPUs (AMD EPYC).", "Our DFT code, PBE-based global hybrid single point with band energies (2 atoms, 9×9×9 k-mesh, bands at 3 k-points): 13 s on 16 vCPUs (AMD EPYC).", "Our DFT code, range-separated hybrid single point (2 atoms, 9×9×9 k-mesh): 3 s on 16 vCPUs (Intel Xeon)."]}}